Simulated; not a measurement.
{"material": "amorphous LaPO₄ on GaN", "family": "amorphous insulators on GaN and silicon carbide", "design": {"channel": "GaN", "host": "P", "guest": "La", "share": 0.5, "nitrogen": 0}, "what": "one periodic stack of amorphous LaPO₄ and GaN(0001), with two interfaces", "formula": "Ga120La18H18N120O81P18", "method": "Quenched from the melt with the learned potential PET-MAD, and partly relaxed in r²SCAN with the channel's inner planes held. The barriers use this stack's line-up, HSE06 edges for the channel, and dielectric-dependent PBE0 edges for the vibrating glass. The channel is two mirrored halves, whose backs are capped with hydrogen and face each other across a gap.", "check_against_measurements": {"summary": "Barriers for holes were compared with 18 photoemission values from three groups, mostly of simple oxides on GaN. A change of insulator within one group's values was 0.63 eV off, against 1.03 eV for predicting no change, but among the metal oxides alone it was hardly better than predicting no change. Barriers for electrons failed the same check (1.6 eV off, no better than no change), and oxynitrides, the interface's own dipole and the other properties are unchecked.", "properties": {"barrier for holes": {"bar": "missed, with an error in a change of 0.63 eV, where 0.5 was allowed and predicting no change gives 1.03", "least_change_taken_as_resolved": "0.65 eV"}}, "failed": {"barrier for electrons": "an error in a change of 1.63 eV, against a bar of 0.50 and 1.60 for predicting no change"}}, "known_limit": "Against 12 measured cases on GaN and SiC, ten of this method's conduction edges were within about 0.8 eV, as often high as low. MgO's was about 3 eV too low, and that of an oxide of Al and Ti 1.5 eV too high. So a change in the barrier for electrons between insulators was no better than predicting none.", "caveats": ["By our own rule, a cell is partly crystallised if its cations' strongest Bragg peak is over half a perfect crystal's. Glassy ones have 0.15 to 0.4 of it, and some lie between.", "The hybrid's gaps of these glasses can miss those of real films by about 2 eV either way. Silica's is 9.9 eV against a measured 8.9 (Afanas'ev and Stesmans, 2000), and MgO's barriers on GaN are 2.3 eV for holes and 0.1 for electrons, against a measured 1.2 and 2.8 (Supardan and colleagues, 2019)."], "against_photoemission": "This very pair wasn't compared. In the check's La₂O₃ on GaN, the barrier for holes is 0.97 eV below one group's measured value. This design may miss by another amount.", "quench_ps": 13.8, "partly_crystallised": false, "strongest_bragg_peak_of_the_cations": 0.259, "barriers_ev": {"electrons": 3.041, "holes": 1.301}, "r2scan_gap_at_one_k_point_ev": 2.394, "largest_force_left_ev_angstrom": 0.102, "structure_from_learned_potential": {"lattice_angstrom": [[9.567, 5.524, 0.0], [-9.567, 5.524, 0.0], [0.0, 0.0, 47.231]], "sites_fractional": [["Ga", 0.9941, 0.5002, 0.5976], ["Ga", 0.1693, 0.833, 0.5963], ["Ga", 0.9974, 0.9929, 0.5972], ["Ga", 0.1629, 0.3355, 0.596], ["Ga", 0.3333, 0.6663, 0.5887], ["Ga", 0.3294, 0.1652, 0.5954], ["Ga", 0.4984, 0.5014, 0.5919], ["Ga", 0.6655, 0.8358, 0.5885], ["Ga", 0.4998, 0.001, 0.5891], ["Ga", 0.6573, 0.3239, 0.5944], ["Ga", 0.8253, 0.6583, 0.5922], ["Ga", 0.8313, 0.1673, 0.5957], ["N", 0.1625, 0.6643, 0.5813], ["N", 0.3299, 0.9996, 0.5804], ["N", 0.16, 0.1642, 0.5825], ["N", 0.3313, 0.4976, 0.5796], ["N", 0.4983, 0.8333, 0.5768], ["N", 0.4946, 0.3325, 0.5805], ["N", 0.6654, 0.6673, 0.5793], ["N", 0.837, 0.0022, 0.5809], ["N", 0.6679, 0.1649, 0.5791], ["N", 0.8269, 0.4932, 0.581], ["N", 0.9976, 0.8268, 0.5821], ["N", 0.9969, 0.3358, 0.582], ["Ga", 0.1642, 0.6661, 0.5393], ["Ga", 0.3317, 1.0, 0.5389], ["Ga", 0.1655, 0.1665, 0.5404], ["Ga", 0.3325, 0.4983, 0.5383], ["Ga", 0.4997, 0.8336, 0.5366], ["Ga", 0.4993, 0.3323, 0.5392], ["Ga", 0.6667, 0.6661, 0.5378], ["Ga", 0.8361, 0.0025, 0.5392], ["Ga", 0.6683, 0.1674, 0.5384], ["Ga", 0.833, 0.4982, 0.5395], ["Ga", 0.0002, 0.8333, 0.5398], ["Ga", 0.9998, 0.3342, 0.5402], ["N", 0.0, 0.5, 0.5255], ["N", 0.1667, 0.8333, 0.5255], ["N", 0.0, 0.0, 0.5255], ["N", 0.1667, 0.3333, 0.5255], ["N", 0.3333, 0.6667, 0.5255], ["N", 0.3333, 0.1667, 0.5255], ["N", 0.5, 0.5, 0.5255], ["N", 0.6667, 0.8333, 0.5255], ["N", 0.5, 0.0, 0.5255], ["N", 0.6667, 0.3333, 0.5255], ["N", 0.8333, 0.6667, 0.5255], ["N", 0.8333, 0.1667, 0.5255], ["Ga", 0.0, 0.5, 0.4841], ["Ga", 0.1667, 0.8333, 0.4841], ["Ga", 0.0, 0.0, 0.4841], ["Ga", 0.1667, 0.3333, 0.4841], ["Ga", 0.3333, 0.6667, 0.4841], ["Ga", 0.3333, 0.1667, 0.4841], ["Ga", 0.5, 0.5, 0.4841], ["Ga", 0.6667, 0.8333, 0.4841], ["Ga", 0.5, 0.0, 0.4841], ["Ga", 0.6667, 0.3333, 0.4841], ["Ga", 0.8333, 0.6667, 0.4841], ["Ga", 0.8333, 0.1667, 0.4841], ["N", 0.1667, 0.6667, 0.4705], ["N", 0.3333, 1.0, 0.4705], ["N", 0.1667, 0.1667, 0.4705], ["N", 0.3333, 0.5, 0.4705], ["N", 0.5, 0.8333, 0.4705], ["N", 0.5, 0.3333, 0.4705], ["N", 0.6667, 0.6667, 0.4705], ["N", 0.8333, 1.0, 0.4705], ["N", 0.6667, 0.1667, 0.4705], ["N", 0.8333, 0.5, 0.4705], ["N", 0.0, 0.8333, 0.4705], ["N", 1.0, 0.3333, 0.4705], ["Ga", 0.1667, 0.6667, 0.4291], ["Ga", 0.3333, 1.0, 0.4291], ["Ga", 0.1667, 0.1667, 0.4291], ["Ga", 0.3333, 0.5, 0.4291], ["Ga", 0.5, 0.8333, 0.4291], ["Ga", 0.5, 0.3333, 0.4291], ["Ga", 0.6667, 0.6667, 0.4291], ["Ga", 0.8333, 1.0, 0.4291], ["Ga", 0.6667, 0.1667, 0.4291], ["Ga", 0.8333, 0.5, 0.4291], ["Ga", 0.0, 0.8333, 0.4291], ["Ga", 1.0, 0.3333, 0.4291], ["N", 0.0, 0.5, 0.4155], ["N", 0.1667, 0.8333, 0.4155], ["N", 0.0, 0.0, 0.4155], ["N", 0.1667, 0.3333, 0.4155], ["N", 0.3333, 0.6667, 0.4155], ["N", 0.3333, 0.1667, 0.4155], ["N", 0.5, 0.5, 0.4155], ["N", 0.6667, 0.8333, 0.4155], ["N", 0.5, 0.0, 0.4155], ["N", 0.6667, 0.3333, 0.4155], ["N", 0.8333, 0.6667, 0.4155], ["N", 0.8333, 0.1667, 0.4155], ["Ga", 0.0, 0.5, 0.3741], ["Ga", 0.1667, 0.8333, 0.3741], ["Ga", 0.0, 0.0, 0.3741], ["Ga", 0.1667, 0.3333, 0.3741], ["Ga", 0.3333, 0.6667, 0.3741], ["Ga", 0.3333, 0.1667, 0.3741], ["Ga", 0.5, 0.5, 0.3741], ["Ga", 0.6667, 0.8333, 0.3741], ["Ga", 0.5, 0.0, 0.3741], ["Ga", 0.6667, 0.3333, 0.3741], ["Ga", 0.8333, 0.6667, 0.3741], ["Ga", 0.8333, 0.1667, 0.3741], ["N", 0.1667, 0.6667, 0.3605], ["N", 0.3333, 1.0, 0.3605], ["N", 0.1667, 0.1667, 0.3605], ["N", 0.3333, 0.5, 0.3605], ["N", 0.5, 0.8333, 0.3605], ["N", 0.5, 0.3333, 0.3605], ["N", 0.6667, 0.6667, 0.3605], ["N", 0.8333, 1.0, 0.3605], ["N", 0.6667, 0.1667, 0.3605], ["N", 0.8333, 0.5, 0.3605], ["N", 0.0, 0.8333, 0.3605], ["N", 1.0, 0.3333, 0.3605], ["H", 0.3333, 1.0, 0.3389], ["H", 0.1667, 0.1667, 0.3389], ["H", 0.3333, 0.5, 0.3389], ["H", 0.5, 0.8333, 0.3389], ["H", 0.6667, 0.6667, 0.3389], ["H", 0.6667, 0.1667, 0.3389], ["H", 0.8333, 0.5, 0.3389], ["H", 0.0, 0.8333, 0.3389], ["H", 1.0, 0.3333, 0.3389], ["Ga", 0.002, 0.5064, 0.9986], ["Ga", 0.1709, 0.8304, 0.0008], ["Ga", 0.9877, 0.9789, 0.0009], ["Ga", 0.1615, 0.3236, 0.0007], ["Ga", 0.3352, 0.6644, 0.0022], ["Ga", 0.3234, 0.16, 0.0009], ["Ga", 0.4983, 0.4979, 0.0004], ["Ga", 0.6661, 0.8294, 0.0003], ["Ga", 0.5063, 0.0026, 0.0006], ["Ga", 0.6699, 0.3478, 0.9984], ["Ga", 0.8406, 0.6834, 0.9999], ["Ga", 0.8305, 0.1688, 0.0005], ["N", 0.1697, 0.6642, 0.0139], ["N", 0.3372, 0.9993, 0.0125], ["N", 0.1548, 0.155, 0.0145], ["N", 0.3282, 0.4923, 0.0139], ["N", 0.5019, 0.8341, 0.0143], ["N", 0.4931, 0.3288, 0.0125], ["N", 0.6656, 0.6635, 0.014], ["N", 0.8299, 0.0001, 0.0128], ["N", 0.6673, 0.1766, 0.0131], ["N", 0.8396, 0.5113, 0.013], ["N", 0.0117, 0.832, 0.0165], ["N", 0.9991, 0.3363, 0.0118], ["Ga", 0.1665, 0.6661, 0.0552], ["Ga", 0.3337, 0.9996, 0.0547], ["Ga", 0.1649, 0.1648, 0.0553], ["Ga", 0.3328, 0.4986, 0.0552], ["Ga", 0.5007, 0.8337, 0.0553], ["Ga", 0.4995, 0.3328, 0.0545], ["Ga", 0.6669, 0.6661, 0.0551], ["Ga", 0.833, 0.0, 0.0548], ["Ga", 0.6667, 0.1686, 0.0547], ["Ga", 0.8347, 0.5021, 0.0544], ["Ga", 0.0014, 0.8329, 0.0564], ["Ga", 0.0001, 0.3345, 0.0544], ["N", 0.0, 0.5, 0.0685], ["N", 0.1667, 0.8333, 0.0685], ["N", 0.0, 0.0, 0.0685], ["N", 0.1667, 0.3333, 0.0685], ["N", 0.3333, 0.6667, 0.0685], ["N", 0.3333, 0.1667, 0.0685], ["N", 0.5, 0.5, 0.0685], ["N", 0.6667, 0.8333, 0.0685], ["N", 0.5, 0.0, 0.0685], ["N", 0.6667, 0.3333, 0.0685], ["N", 0.8333, 0.6667, 0.0685], ["N", 0.8333, 0.1667, 0.0685], ["Ga", 0.0, 0.5, 0.11], ["Ga", 0.1667, 0.8333, 0.11], ["Ga", 0.0, 0.0, 0.11], ["Ga", 0.1667, 0.3333, 0.11], ["Ga", 0.3333, 0.6667, 0.11], ["Ga", 0.3333, 0.1667, 0.11], ["Ga", 0.5, 0.5, 0.11], ["Ga", 0.6667, 0.8333, 0.11], ["Ga", 0.5, 0.0, 0.11], ["Ga", 0.6667, 0.3333, 0.11], ["Ga", 0.8333, 0.6667, 0.11], ["Ga", 0.8333, 0.1667, 0.11], ["N", 0.1667, 0.6667, 0.1235], ["N", 0.3333, 1.0, 0.1235], ["N", 0.1667, 0.1667, 0.1235], ["N", 0.3333, 0.5, 0.1235], ["N", 0.5, 0.8333, 0.1235], ["N", 0.5, 0.3333, 0.1235], ["N", 0.6667, 0.6667, 0.1235], ["N", 0.8333, 1.0, 0.1235], ["N", 0.6667, 0.1667, 0.1235], ["N", 0.8333, 0.5, 0.1235], ["N", 0.0, 0.8333, 0.1235], ["N", 1.0, 0.3333, 0.1235], ["Ga", 0.1667, 0.6667, 0.165], ["Ga", 0.3333, 1.0, 0.165], ["Ga", 0.1667, 0.1667, 0.165], ["Ga", 0.3333, 0.5, 0.165], ["Ga", 0.5, 0.8333, 0.165], ["Ga", 0.5, 0.3333, 0.165], ["Ga", 0.6667, 0.6667, 0.165], ["Ga", 0.8333, 1.0, 0.165], ["Ga", 0.6667, 0.1667, 0.165], ["Ga", 0.8333, 0.5, 0.165], ["Ga", 0.0, 0.8333, 0.165], ["Ga", 1.0, 0.3333, 0.165], ["N", 0.0, 0.5, 0.1785], ["N", 0.1667, 0.8333, 0.1785], ["N", 0.0, 0.0, 0.1785], ["N", 0.1667, 0.3333, 0.1785], ["N", 0.3333, 0.6667, 0.1785], ["N", 0.3333, 0.1667, 0.1785], ["N", 0.5, 0.5, 0.1785], ["N", 0.6667, 0.8333, 0.1785], ["N", 0.5, 0.0, 0.1785], ["N", 0.6667, 0.3333, 0.1785], ["N", 0.8333, 0.6667, 0.1785], ["N", 0.8333, 0.1667, 0.1785], ["Ga", 0.0, 0.5, 0.22], ["Ga", 0.1667, 0.8333, 0.22], ["Ga", 0.0, 0.0, 0.22], ["Ga", 0.1667, 0.3333, 0.22], ["Ga", 0.3333, 0.6667, 0.22], ["Ga", 0.3333, 0.1667, 0.22], ["Ga", 0.5, 0.5, 0.22], ["Ga", 0.6667, 0.8333, 0.22], ["Ga", 0.5, 0.0, 0.22], ["Ga", 0.6667, 0.3333, 0.22], ["Ga", 0.8333, 0.6667, 0.22], ["Ga", 0.8333, 0.1667, 0.22], ["N", 0.1667, 0.6667, 0.2335], ["N", 0.3333, 1.0, 0.2335], ["N", 0.1667, 0.1667, 0.2335], ["N", 0.3333, 0.5, 0.2335], ["N", 0.5, 0.8333, 0.2335], ["N", 0.5, 0.3333, 0.2335], ["N", 0.6667, 0.6667, 0.2335], ["N", 0.8333, 1.0, 0.2335], ["N", 0.6667, 0.1667, 0.2335], ["N", 0.8333, 0.5, 0.2335], ["N", 0.0, 0.8333, 0.2335], ["N", 1.0, 0.3333, 0.2335], ["H", 0.3333, 1.0, 0.2551], ["H", 0.1667, 0.1667, 0.2551], ["H", 0.3333, 0.5, 0.2551], ["H", 0.5, 0.8333, 0.2551], ["H", 0.6667, 0.6667, 0.2551], ["H", 0.6667, 0.1667, 0.2551], ["H", 0.8333, 0.5, 0.2551], ["H", 0.0, 0.8333, 0.2551], ["H", 1.0, 0.3333, 0.2551], ["La", 0.8415, 0.829, 0.9237], ["P", 0.9748, 0.2499, 0.7026], ["O", 0.6495, 0.1978, 0.9267], ["P", 0.5014, 0.8359, 0.6398], ["O", 0.0192, 0.4008, 0.6947], ["O", 0.2552, 0.1187, 0.9635], ["O", 0.3505, 0.5201, 0.6865], ["O", 0.2947, 0.2759, 0.9243], ["O", 0.9667, 0.9438, 0.6358], ["O", 0.6271, 0.0799, 0.7612], ["O", 0.2171, 0.0508, 0.8141], ["O", 0.8567, 0.5851, 0.7661], ["O", 0.9336, 0.9056, 0.7572], ["O", 0.8209, 0.157, 0.6952], ["O", 0.8477, 0.2753, 0.7846], ["O", 0.6218, 0.4683, 0.745], ["La", 0.7687, 0.4418, 0.9211], ["O", 0.6361, 0.8449, 0.6279], ["O", 0.1525, 0.7176, 0.6927], ["O", 0.6277, 0.7874, 0.9614], ["La", 0.0619, 0.8119, 0.7878], ["O", 0.6919, 0.7137, 0.669], ["O", 0.9536, 0.7903, 0.8687], ["P", 0.4874, 0.6589, 0.9511], ["P", 0.3041, 0.3224, 0.8924], ["O", 0.9848, 0.1957, 0.8402], ["O", 0.5771, 0.1727, 0.6903], ["O", 0.543, 0.0008, 0.9618], ["O", 0.1098, 0.6141, 0.7978], ["O", 0.6971, 0.9993, 0.9223], ["P", 0.2987, 0.4532, 0.768], ["O", 0.2787, 0.0834, 0.7631], ["P", 0.1698, 0.634, 0.8279], ["O", 0.9843, 0.5208, 0.6367], ["O", 0.7753, 0.6094, 0.6329], ["La", 0.7715, 0.3258, 0.6648], ["O", 0.2534, 0.4238, 0.8894], ["O", 0.4863, 0.5258, 0.9616], ["O", 0.1581, 0.3633, 0.7821], ["O", 0.5496, 0.798, 0.7368], ["O", 0.1352, 0.7477, 0.7448], ["La", 0.1964, 0.5642, 0.6625], ["O", 0.6821, 0.067, 0.8129], ["O", 0.0552, 0.0589, 0.9294], ["O", 0.8035, 0.9498, 0.8825], ["O", 0.1125, 0.7297, 0.8431], ["P", 0.9458, 0.6678, 0.8528], ["O", 0.6908, 0.4231, 0.9632], ["La", 0.5368, 0.6219, 0.7157], ["O", 0.3517, 0.9525, 0.7925], ["P", 0.739, 0.1185, 0.7837], ["O", 0.8797, 0.648, 0.8229], ["O", 0.361, 0.6648, 0.9632], ["O", 0.8217, 0.0369, 0.7742], ["O", 0.491, 0.6675, 0.9193], ["P", 0.6459, 0.5792, 0.6519], ["O", 0.3168, 0.1535, 0.634], ["O", 0.8064, 0.1657, 0.9613], ["P", 0.6982, 0.0007, 0.8873], ["P", 0.7803, 0.5302, 0.7369], ["P", 0.1873, 0.8268, 0.7167], ["O", 0.2408, 0.1952, 0.8742], ["O", 0.0032, 0.248, 0.7343], ["P", 0.837, 0.9043, 0.7807], ["O", 0.0145, 0.5386, 0.9585], ["O", 0.1134, 0.503, 0.8454], ["O", 0.6208, 0.2733, 0.631], ["O", 0.6956, 0.5982, 0.8963], ["O", 0.0573, 0.1886, 0.6873], ["O", 0.6237, 0.4787, 0.8478], ["O", 0.4734, 0.2269, 0.7964], ["O", 0.8847, 0.8349, 0.9722], ["O", 0.3433, 0.9324, 0.7176], ["La", 0.4608, 0.811, 0.7755], ["O", 0.7988, 0.4052, 0.7283], ["La", 0.0283, 0.4635, 0.7556], ["O", 0.9567, 0.6871, 0.9291], ["O", 0.4271, 0.5254, 0.788], ["La", 0.8726, 0.298, 0.8398], ["La", 0.3217, 0.3228, 0.6639], ["O", 0.8246, 0.1601, 0.6347], ["P", 0.3394, 0.086, 0.7937], ["O", 0.4938, 0.9635, 0.6284], ["La", 0.0337, 0.0404, 0.8506], ["La", 0.5153, 0.1955, 0.733], ["P", 0.0855, 0.6812, 0.9412], ["La", 0.9889, 0.7587, 0.6621], ["O", 0.6943, 0.7716, 0.783], ["O", 0.3292, 0.3741, 0.7448], ["O", 0.2882, 0.576, 0.7534], ["P", 0.177, 0.1736, 0.9454], ["O", 0.6046, 0.4594, 0.6726], ["O", 0.5182, 0.5339, 0.6319], ["O", 0.4686, 0.3957, 0.8897], ["O", 0.8954, 0.5318, 0.8685], ["O", 0.1783, 0.8339, 0.6355], ["O", 0.7523, 0.15, 0.878], ["La", 0.1464, 0.1282, 0.7322], ["P", 0.6706, 0.0956, 0.9436], ["O", 0.502, 0.842, 0.6715], ["O", 0.5191, 0.6208, 0.8636], ["La", 0.8198, 0.9921, 0.6618], ["O", 0.823, 0.6386, 0.7139], ["O", 0.3762, 0.7007, 0.6281], ["P", 0.5824, 0.5351, 0.8731], ["O", 0.1659, 0.8046, 0.9617], ["O", 0.5501, 0.9001, 0.8787], ["O", 0.1067, 0.9021, 0.7068], ["O", 0.1874, 0.3806, 0.6337], ["O", 0.1748, 0.6778, 0.9173], ["La", 0.3472, 0.6722, 0.8831], ["O", 0.3313, 0.1839, 0.7016], ["La", 0.6321, 0.5183, 0.799], ["O", 0.3272, 0.7192, 0.8292], ["O", 0.1367, 0.2673, 0.9623], ["O", 0.9174, 0.9203, 0.8081], ["La", 0.3837, 0.0371, 0.6656]]}, "structure_after_r2scan": {"lattice_angstrom": [[9.567, 5.524, 0.0], [-9.567, 5.524, 0.0], [0.0, 0.0, 47.231]], "sites_fractional": [["Ga", 0.9944, 0.5006, 0.5975], ["Ga", 0.1693, 0.8339, 0.5965], ["Ga", 0.9975, 0.9943, 0.5975], ["Ga", 0.1641, 0.337, 0.5962], ["Ga", 0.3345, 0.6679, 0.5892], ["Ga", 0.3302, 0.1665, 0.5958], ["Ga", 0.5003, 0.5035, 0.5924], ["Ga", 0.6663, 0.8375, 0.5889], ["Ga", 0.5, 0.0026, 0.5894], ["Ga", 0.6593, 0.3265, 0.5946], ["Ga", 0.8267, 0.6601, 0.5929], ["Ga", 0.8319, 0.1687, 0.5959], ["N", 0.1638, 0.6655, 0.5813], ["N", 0.3303, 0.0008, 0.5804], ["N", 0.1609, 0.1653, 0.5826], ["N", 0.3335, 0.4999, 0.5797], ["N", 0.4992, 0.835, 0.5769], ["N", 0.4957, 0.3343, 0.5807], ["N", 0.667, 0.6693, 0.5795], ["N", 0.8373, 0.0035, 0.5809], ["N", 0.6681, 0.1662, 0.5792], ["N", 0.8281, 0.4957, 0.5809], ["N", 0.9979, 0.8283, 0.5822], ["N", 0.9977, 0.3366, 0.5819], ["Ga", 0.1643, 0.6663, 0.5396], ["Ga", 0.3317, 0.0001, 0.5392], ["Ga", 0.1655, 0.1666, 0.5406], ["Ga", 0.3327, 0.4985, 0.5386], ["Ga", 0.4998, 0.8338, 0.5368], ["Ga", 0.4993, 0.3326, 0.5394], ["Ga", 0.667, 0.6664, 0.5382], ["Ga", 0.8362, 0.0028, 0.5395], ["Ga", 0.6684, 0.1675, 0.5387], ["Ga", 0.8331, 0.4987, 0.5396], ["Ga", 0.0002, 0.8334, 0.5401], ["Ga", 0.9998, 0.3343, 0.5404], ["N", 0.0, 0.5, 0.5255], ["N", 0.1667, 0.8333, 0.5255], ["N", 0.0, 0.0, 0.5255], ["N", 0.1667, 0.3333, 0.5255], ["N", 0.3333, 0.6667, 0.5255], ["N", 0.3333, 0.1667, 0.5255], ["N", 0.5, 0.5, 0.5255], ["N", 0.6667, 0.8333, 0.5255], ["N", 0.5, 0.0, 0.5255], ["N", 0.6667, 0.3333, 0.5255], ["N", 0.8333, 0.6667, 0.5255], ["N", 0.8333, 0.1667, 0.5255], ["Ga", 0.0, 0.5, 0.4841], ["Ga", 0.1667, 0.8333, 0.4841], ["Ga", 0.0, 0.0, 0.4841], ["Ga", 0.1667, 0.3333, 0.4841], ["Ga", 0.3333, 0.6667, 0.4841], ["Ga", 0.3333, 0.1667, 0.4841], ["Ga", 0.5, 0.5, 0.4841], ["Ga", 0.6667, 0.8333, 0.4841], ["Ga", 0.5, 0.0, 0.4841], ["Ga", 0.6667, 0.3333, 0.4841], ["Ga", 0.8333, 0.6667, 0.4841], ["Ga", 0.8333, 0.1667, 0.4841], ["N", 0.1667, 0.6667, 0.4705], ["N", 0.3333, 1.0, 0.4705], ["N", 0.1667, 0.1667, 0.4705], ["N", 0.3333, 0.5, 0.4705], ["N", 0.5, 0.8333, 0.4705], ["N", 0.5, 0.3333, 0.4705], ["N", 0.6667, 0.6667, 0.4705], ["N", 0.8333, 1.0, 0.4705], ["N", 0.6667, 0.1667, 0.4705], ["N", 0.8333, 0.5, 0.4705], ["N", 0.0, 0.8333, 0.4705], ["N", 1.0, 0.3333, 0.4705], ["Ga", 0.1667, 0.6667, 0.4291], ["Ga", 0.3333, 1.0, 0.4291], ["Ga", 0.1667, 0.1667, 0.4291], ["Ga", 0.3333, 0.5, 0.4291], ["Ga", 0.5, 0.8333, 0.4291], ["Ga", 0.5, 0.3333, 0.4291], ["Ga", 0.6667, 0.6667, 0.4291], ["Ga", 0.8333, 1.0, 0.4291], ["Ga", 0.6667, 0.1667, 0.4291], ["Ga", 0.8333, 0.5, 0.4291], ["Ga", 0.0, 0.8333, 0.4291], ["Ga", 1.0, 0.3333, 0.4291], ["N", 0.0, 0.5, 0.4155], ["N", 0.1667, 0.8333, 0.4155], ["N", 0.0, 0.0, 0.4155], ["N", 0.1667, 0.3333, 0.4155], ["N", 0.3333, 0.6667, 0.4155], ["N", 0.3333, 0.1667, 0.4155], ["N", 0.5, 0.5, 0.4155], ["N", 0.6667, 0.8333, 0.4155], ["N", 0.5, 0.0, 0.4155], ["N", 0.6667, 0.3333, 0.4155], ["N", 0.8333, 0.6667, 0.4155], ["N", 0.8333, 0.1667, 0.4155], ["Ga", 0.0, 0.5, 0.3741], ["Ga", 0.1667, 0.8333, 0.3741], ["Ga", 0.0, 0.0, 0.3741], ["Ga", 0.1667, 0.3333, 0.3741], ["Ga", 0.3333, 0.6667, 0.3741], ["Ga", 0.3333, 0.1667, 0.3741], ["Ga", 0.5, 0.5, 0.3741], ["Ga", 0.6667, 0.8333, 0.3741], ["Ga", 0.5, 0.0, 0.3741], ["Ga", 0.6667, 0.3333, 0.3741], ["Ga", 0.8333, 0.6667, 0.3741], ["Ga", 0.8333, 0.1667, 0.3741], ["N", 0.1667, 0.6667, 0.3605], ["N", 0.3333, 1.0, 0.3605], ["N", 0.1667, 0.1667, 0.3605], ["N", 0.3333, 0.5, 0.3605], ["N", 0.5, 0.8333, 0.3605], ["N", 0.5, 0.3333, 0.3605], ["N", 0.6667, 0.6667, 0.3605], ["N", 0.8333, 1.0, 0.3605], ["N", 0.6667, 0.1667, 0.3605], ["N", 0.8333, 0.5, 0.3605], ["N", 0.0, 0.8333, 0.3605], ["N", 1.0, 0.3333, 0.3605], ["H", 0.3333, 1.0, 0.3389], ["H", 0.1667, 0.1667, 0.3389], ["H", 0.3333, 0.5, 0.3389], ["H", 0.5, 0.8333, 0.3389], ["H", 0.6667, 0.6667, 0.3389], ["H", 0.6667, 0.1667, 0.3389], ["H", 0.8333, 0.5, 0.3389], ["H", 0.0, 0.8333, 0.3389], ["H", 1.0, 0.3333, 0.3389], ["Ga", 0.0035, 0.5061, 0.9986], ["Ga", 0.171, 0.8301, 0.0003], ["Ga", 0.9894, 0.9797, 0.0005], ["Ga", 0.1626, 0.3236, 0.0003], ["Ga", 0.3361, 0.6646, 0.0018], ["Ga", 0.3252, 0.1603, 0.0008], ["Ga", 0.5, 0.4988, 0.0001], ["Ga", 0.6673, 0.83, 0.0003], ["Ga", 0.5076, 0.0025, 0.0002], ["Ga", 0.6714, 0.3475, 0.998], ["Ga", 0.8421, 0.6843, 0.9996], ["Ga", 0.8314, 0.1691, 0.0004], ["N", 0.1712, 0.6648, 0.0139], ["N", 0.338, 0.999, 0.0123], ["N", 0.1564, 0.1555, 0.0144], ["N", 0.3292, 0.4923, 0.0137], ["N", 0.5028, 0.8344, 0.0143], ["N", 0.4947, 0.3297, 0.0124], ["N", 0.6674, 0.6644, 0.0141], ["N", 0.8312, 0.0006, 0.0128], ["N", 0.6682, 0.1762, 0.0132], ["N", 0.8408, 0.5116, 0.0128], ["N", 0.0127, 0.8325, 0.0165], ["N", 0.0004, 0.3359, 0.0119], ["Ga", 0.1667, 0.6663, 0.055], ["Ga", 0.3337, 0.9994, 0.0545], ["Ga", 0.1649, 0.1649, 0.0552], ["Ga", 0.3327, 0.4986, 0.055], ["Ga", 0.5007, 0.8338, 0.0552], ["Ga", 0.4997, 0.333, 0.0543], ["Ga", 0.6671, 0.6662, 0.0551], ["Ga", 0.8331, 0.0002, 0.0547], ["Ga", 0.6666, 0.1686, 0.0546], ["Ga", 0.8348, 0.5023, 0.0542], ["Ga", 0.0015, 0.833, 0.0563], ["Ga", 0.0003, 0.3345, 0.0543], ["N", 0.0, 0.5, 0.0685], ["N", 0.1667, 0.8333, 0.0685], ["N", 0.0, 0.0, 0.0685], ["N", 0.1667, 0.3333, 0.0685], ["N", 0.3333, 0.6667, 0.0685], ["N", 0.3333, 0.1667, 0.0685], ["N", 0.5, 0.5, 0.0685], ["N", 0.6667, 0.8333, 0.0685], ["N", 0.5, 0.0, 0.0685], ["N", 0.6667, 0.3333, 0.0685], ["N", 0.8333, 0.6667, 0.0685], ["N", 0.8333, 0.1667, 0.0685], ["Ga", 0.0, 0.5, 0.11], ["Ga", 0.1667, 0.8333, 0.11], ["Ga", 0.0, 0.0, 0.11], ["Ga", 0.1667, 0.3333, 0.11], ["Ga", 0.3333, 0.6667, 0.11], ["Ga", 0.3333, 0.1667, 0.11], ["Ga", 0.5, 0.5, 0.11], ["Ga", 0.6667, 0.8333, 0.11], ["Ga", 0.5, 0.0, 0.11], ["Ga", 0.6667, 0.3333, 0.11], ["Ga", 0.8333, 0.6667, 0.11], ["Ga", 0.8333, 0.1667, 0.11], ["N", 0.1667, 0.6667, 0.1235], ["N", 0.3333, 1.0, 0.1235], ["N", 0.1667, 0.1667, 0.1235], ["N", 0.3333, 0.5, 0.1235], ["N", 0.5, 0.8333, 0.1235], ["N", 0.5, 0.3333, 0.1235], ["N", 0.6667, 0.6667, 0.1235], ["N", 0.8333, 1.0, 0.1235], ["N", 0.6667, 0.1667, 0.1235], ["N", 0.8333, 0.5, 0.1235], ["N", 0.0, 0.8333, 0.1235], ["N", 1.0, 0.3333, 0.1235], ["Ga", 0.1667, 0.6667, 0.165], ["Ga", 0.3333, 1.0, 0.165], ["Ga", 0.1667, 0.1667, 0.165], ["Ga", 0.3333, 0.5, 0.165], ["Ga", 0.5, 0.8333, 0.165], ["Ga", 0.5, 0.3333, 0.165], ["Ga", 0.6667, 0.6667, 0.165], ["Ga", 0.8333, 1.0, 0.165], ["Ga", 0.6667, 0.1667, 0.165], ["Ga", 0.8333, 0.5, 0.165], ["Ga", 0.0, 0.8333, 0.165], ["Ga", 1.0, 0.3333, 0.165], ["N", 0.0, 0.5, 0.1785], ["N", 0.1667, 0.8333, 0.1785], ["N", 0.0, 0.0, 0.1785], ["N", 0.1667, 0.3333, 0.1785], ["N", 0.3333, 0.6667, 0.1785], ["N", 0.3333, 0.1667, 0.1785], ["N", 0.5, 0.5, 0.1785], ["N", 0.6667, 0.8333, 0.1785], ["N", 0.5, 0.0, 0.1785], ["N", 0.6667, 0.3333, 0.1785], ["N", 0.8333, 0.6667, 0.1785], ["N", 0.8333, 0.1667, 0.1785], ["Ga", 0.0, 0.5, 0.22], ["Ga", 0.1667, 0.8333, 0.22], ["Ga", 0.0, 0.0, 0.22], ["Ga", 0.1667, 0.3333, 0.22], ["Ga", 0.3333, 0.6667, 0.22], ["Ga", 0.3333, 0.1667, 0.22], ["Ga", 0.5, 0.5, 0.22], ["Ga", 0.6667, 0.8333, 0.22], ["Ga", 0.5, 0.0, 0.22], ["Ga", 0.6667, 0.3333, 0.22], ["Ga", 0.8333, 0.6667, 0.22], ["Ga", 0.8333, 0.1667, 0.22], ["N", 0.1667, 0.6667, 0.2335], ["N", 0.3333, 1.0, 0.2335], ["N", 0.1667, 0.1667, 0.2335], ["N", 0.3333, 0.5, 0.2335], ["N", 0.5, 0.8333, 0.2335], ["N", 0.5, 0.3333, 0.2335], ["N", 0.6667, 0.6667, 0.2335], ["N", 0.8333, 1.0, 0.2335], ["N", 0.6667, 0.1667, 0.2335], ["N", 0.8333, 0.5, 0.2335], ["N", 0.0, 0.8333, 0.2335], ["N", 1.0, 0.3333, 0.2335], ["H", 0.3333, 1.0, 0.2551], ["H", 0.1667, 0.1667, 0.2551], ["H", 0.3333, 0.5, 0.2551], ["H", 0.5, 0.8333, 0.2551], ["H", 0.6667, 0.6667, 0.2551], ["H", 0.6667, 0.1667, 0.2551], ["H", 0.8333, 0.5, 0.2551], ["H", 0.0, 0.8333, 0.2551], ["H", 1.0, 0.3333, 0.2551], ["La", 0.8534, 0.8334, 0.9226], ["P", 0.981, 0.2577, 0.7034], ["O", 0.6496, 0.1959, 0.9258], ["P", 0.5028, 0.8412, 0.6402], ["O", 0.0224, 0.408, 0.6951], ["O", 0.2582, 0.1188, 0.9635], ["O", 0.3462, 0.5228, 0.6864], ["O", 0.3071, 0.2833, 0.9253], ["O", 0.9654, 0.9486, 0.636], ["O", 0.6495, 0.0957, 0.7609], ["O", 0.244, 0.0581, 0.817], ["O", 0.8691, 0.5957, 0.7654], ["O", 0.9448, 0.9125, 0.7561], ["O", 0.8268, 0.1638, 0.6964], ["O", 0.8646, 0.2868, 0.7864], ["O", 0.6367, 0.4898, 0.7435], ["La", 0.7565, 0.438, 0.9194], ["O", 0.638, 0.8517, 0.6281], ["O", 0.1712, 0.7359, 0.6919], ["O", 0.6317, 0.7905, 0.9616], ["La", 0.0797, 0.8254, 0.7874], ["O", 0.6975, 0.7218, 0.6695], ["O", 0.9658, 0.7962, 0.8704], ["P", 0.4922, 0.6626, 0.951], ["P", 0.3176, 0.3313, 0.8933], ["O", 0.0072, 0.2032, 0.8426], ["O", 0.5822, 0.1796, 0.6905], ["O", 0.5458, 0.0019, 0.9615], ["O", 0.1175, 0.6229, 0.7984], ["O", 0.7039, 0.0023, 0.9224], ["P", 0.313, 0.4708, 0.7691], ["O", 0.2772, 0.0845, 0.7652], ["P", 0.1809, 0.6441, 0.8282], ["O", 0.9845, 0.5192, 0.6363], ["O", 0.7805, 0.6164, 0.6335], ["La", 0.7771, 0.3344, 0.6656], ["O", 0.263, 0.4294, 0.8904], ["O", 0.4911, 0.5292, 0.9616], ["O", 0.1734, 0.3843, 0.7837], ["O", 0.5702, 0.8091, 0.7391], ["O", 0.1435, 0.7544, 0.7442], ["La", 0.1949, 0.568, 0.6623], ["O", 0.6966, 0.0682, 0.8122], ["O", 0.0667, 0.0646, 0.9277], ["O", 0.8111, 0.9515, 0.8828], ["O", 0.1226, 0.7372, 0.8439], ["P", 0.9561, 0.6757, 0.8532], ["O", 0.6914, 0.4181, 0.9626], ["La", 0.5295, 0.6263, 0.7167], ["O", 0.3732, 0.9639, 0.7912], ["P", 0.7578, 0.1299, 0.7838], ["O", 0.8913, 0.6632, 0.8235], ["O", 0.3648, 0.667, 0.9631], ["O", 0.8445, 0.0528, 0.7739], ["O", 0.4962, 0.671, 0.9194], ["P", 0.6508, 0.5869, 0.6524], ["O", 0.3211, 0.1584, 0.6342], ["O", 0.8078, 0.1707, 0.9613], ["P", 0.7067, 0.0037, 0.8873], ["P", 0.7932, 0.5382, 0.7362], ["P", 0.1986, 0.8383, 0.7168], ["O", 0.2606, 0.205, 0.8751], ["O", 0.0144, 0.2599, 0.7349], ["P", 0.8587, 0.9203, 0.7808], ["O", 0.0223, 0.5353, 0.959], ["O", 0.1298, 0.5143, 0.8458], ["O", 0.6294, 0.2834, 0.6313], ["O", 0.7066, 0.6122, 0.8951], ["O", 0.0623, 0.1959, 0.6877], ["O", 0.629, 0.4852, 0.8475], ["O", 0.4893, 0.2364, 0.7941], ["O", 0.8891, 0.8375, 0.9717], ["O", 0.3536, 0.9466, 0.7187], ["La", 0.4887, 0.824, 0.779], ["O", 0.7999, 0.4036, 0.7302], ["La", 0.0404, 0.475, 0.756], ["O", 0.9526, 0.6757, 0.9298], ["O", 0.4443, 0.5484, 0.7883], ["La", 0.893, 0.3026, 0.8409], ["La", 0.3267, 0.3295, 0.6642], ["O", 0.8268, 0.1636, 0.6348], ["P", 0.3559, 0.0939, 0.7941], ["O", 0.4929, 0.9677, 0.6287], ["La", 0.0567, 0.0465, 0.8515], ["La", 0.528, 0.2024, 0.7342], ["P", 0.0851, 0.6754, 0.9413], ["La", 0.9921, 0.7698, 0.6636], ["O", 0.7167, 0.7899, 0.7858], ["O", 0.3418, 0.3866, 0.7467], ["O", 0.303, 0.5911, 0.7533], ["P", 0.1843, 0.1766, 0.9449], ["O", 0.608, 0.4669, 0.673], ["O", 0.5238, 0.5421, 0.6321], ["O", 0.4831, 0.409, 0.8911], ["O", 0.9023, 0.5364, 0.868], ["O", 0.1762, 0.8355, 0.6355], ["O", 0.7635, 0.1536, 0.8781], ["La", 0.1593, 0.1427, 0.7332], ["P", 0.6734, 0.097, 0.9433], ["O", 0.505, 0.8483, 0.6717], ["O", 0.5239, 0.6275, 0.8631], ["La", 0.821, 0.9987, 0.6627], ["O", 0.8494, 0.6379, 0.7114], ["O", 0.3777, 0.7058, 0.6284], ["P", 0.5903, 0.5451, 0.8726], ["O", 0.1633, 0.8019, 0.9614], ["O", 0.5585, 0.9047, 0.8786], ["O", 0.1174, 0.9133, 0.7069], ["O", 0.1906, 0.3843, 0.6334], ["O", 0.1761, 0.6765, 0.9174], ["La", 0.3523, 0.6775, 0.8833], ["O", 0.3403, 0.1957, 0.7022], ["La", 0.6488, 0.5357, 0.7987], ["O", 0.3379, 0.7322, 0.8289], ["O", 0.1383, 0.2654, 0.962], ["O", 0.9501, 0.9445, 0.8069], ["La", 0.387, 0.0417, 0.667]]}, "definitions": "The barrier for holes is the channel's valence edge less the insulator's, and that for electrons is the insulator's conduction edge less the channel's. By our own rule, the glass's valence edge passes over one filled level for every 20 anions, which in oxides usually puts it 0.2 to 0.7 eV under the highest, and with nitrogen can put it further. Its conduction edge passes over up to as many empty levels that are spread over fewer than ten atoms.", "run_times": ["r²SCAN and HSE06 on the channel's crystal (4 atoms): 11 s on 16 vCPUs (Intel Xeon).", "melt, quench and vibrations of the glass with PET-MAD, 6 runs (102 atoms): 2,076 to 2,611 s each on 4 vCPUs (AMD EPYC).", "r²SCAN relaxation of the glass in the DFT code, 6 runs (102 atoms): 250 to 768 s each on 16 vCPUs (AMD EPYC, Intel Xeon).", "levels of the glass in the DFT code, once with HSE06 and twice with dielectric-dependent PBE0, 6 runs (102 atoms): 249 to 305 s each on 16 vCPUs (AMD EPYC).", "melt and quench of the insulator on the channel with PET-MAD, 10 runs (285 atoms): 824 to 2,531 s each on 16 vCPUs (AMD EPYC, Intel Xeon).", "r²SCAN relaxation of the stack in the DFT code, 10 runs (375 atoms): 431 to 1,050 s each on 16 vCPUs (AMD EPYC, Intel Xeon)."]}